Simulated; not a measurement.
{"formula": "Fr2KSbI6", "space_group": "Fm-3m", "property": "electric field gradients and quadrupole couplings", "method": {"name": "r²SCAN+rVV10", "program": "dft", "known_error": "In our tests on 74 crystals, 83 quadrupole couplings of various elements lay typically 10% from the measured ones, and within 25% four times in five, though small ones can be far off."}, "notes": ["The gradients are for atoms at rest. Vzz is the tensor's principal value of largest size. A coupling is the size of eQVzz/h, for the isotope's tabulated quadrupole moment Q (Stone, IAEA, INDC(NDS)-0833, 2021).", "Spin–orbit coupling is left out, which can move the gradients at and beside Sb and I. In our tests it moved some heavy elements' by next to nothing, and Bi's in Bi₂Se₃ by over half.", "The remaining notes are on the crystal's structure and ground state.", "Nearly all the compounds of Fr from which the hull is built are copies of like elements' compounds, so a missing competing phase is likelier than usual.", "The gap of a halide in r²SCAN+rVV10 is typically 25 to 35% too narrow, by our tests.", "With spin–orbit coupling a gap in r²SCAN+rVV10 is usually too narrow, so it needn't be nearer the real one than the gap without."], "values": {"sites": {"Fr": {"Vzz_1e21_V_per_m2": 0.0}, "K": {"Vzz_1e21_V_per_m2": 0.0}, "Sb": {"Vzz_1e21_V_per_m2": 0.0}, "I": {"Vzz_1e21_V_per_m2": 36.1, "asymmetry": 0.0, "Vzz_axis": "along ⟨100⟩ (along its bonds to K and Sb)", "isotope": "127I", "quadrupole_coupling_size_MHz": 601, "highest_NQR_line_MHz": 180}}}, "structure": {"cell": {"a": 12.518}, "sites": [["Fr", "8c", 0.25, 0.25, 0.25], ["K", "4a", 0, 0, 0], ["Sb", "4b", 0.5, 0.5, 0.5], ["I", "24e", 0.2611, 0, 0]], "relaxed_in": "r²SCAN+rVV10", "starting_structure": "a guess, made by putting other elements into another crystal's structure, with its cell estimated from like compounds, by learned potentials and a fit to DFT's volumes"}, "ground_state": {"method": "r²SCAN+rVV10", "program": "dft", "energy_above_hull_meV_per_atom": 59, "magnetic_order": "none"}, "notes_on_the_results": {"notes": ["Among the atoms of I, Vzz lies along 3 different directions.", "By Löwdin's projections, I's p orbital along the axis of Vzz holds 1.63 electrons, and the two across it 1.94 each on average. These counts move charge from anions to cations, so they compare only between sites with like neighbours, and to about 0.03 electron. In our tests such counts followed large changes of a gradient, but not always those of about 10%."]}, "run_times": {"this_property": ["r²SCAN+rVV10 single point with electric field gradients (10 atoms, 5×5×5 k-mesh): 37 s on 4 vCPUs (Intel Xeon).", "r²SCAN+rVV10 single point (10 atoms, 5×5×5 k-mesh): 44 s on 4 vCPUs (Intel Xeon).", "Together these used 5.4 vCPU-minutes."]}}